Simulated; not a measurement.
{"material": "amorphous Nb₀.₈Hf₀.₂O₂.₄ on GaN", "family": "amorphous insulators on GaN and silicon carbide", "design": {"channel": "GaN", "host": "Nb", "guest": "Hf", "share": 0.2, "nitrogen": 0}, "what": "one periodic stack of amorphous Nb₀.₈Hf₀.₂O₂.₄ and GaN(0001), with two interfaces", "formula": "Ga120Hf6Nb24H18N120O81", "method": "Quenched from the melt with the learned potential PET-MAD, and partly relaxed in r²SCAN with the channel's inner planes held. The barriers use this stack's line-up, HSE06 edges for the channel, and dielectric-dependent PBE0 edges for the vibrating glass. The channel is two mirrored halves, whose backs are capped with hydrogen and face each other across a gap.", "check_against_measurements": {"summary": "Barriers for holes were compared with 18 photoemission values from three groups, mostly of simple oxides on GaN. A change of insulator within one group's values was 0.63 eV off, against 1.03 eV for predicting no change, but among the metal oxides alone it was hardly better than predicting no change. Barriers for electrons failed the same check (1.6 eV off, no better than no change), and oxynitrides, the interface's own dipole and the other properties are unchecked.", "properties": {"barrier for holes": {"bar": "missed, with an error in a change of 0.63 eV, where 0.5 was allowed and predicting no change gives 1.03", "least_change_taken_as_resolved": "0.65 eV"}}, "failed": {"barrier for electrons": "an error in a change of 1.63 eV, against a bar of 0.50 and 1.60 for predicting no change"}}, "known_limit": "Against 12 measured cases on GaN and SiC, ten of this method's conduction edges were within about 0.8 eV, as often high as low. MgO's was about 3 eV too low, and that of an oxide of Al and Ti 1.5 eV too high. So a change in the barrier for electrons between insulators was no better than predicting none.", "caveats": ["By our own rule, a cell is partly crystallised if its cations' strongest Bragg peak is over half a perfect crystal's. Glassy ones have 0.15 to 0.4 of it, and some lie between.", "The hybrid's gaps of these glasses can miss those of real films by about 2 eV either way. Silica's is 9.9 eV against a measured 8.9 (Afanas'ev and Stesmans, 2000), and MgO's barriers on GaN are 2.3 eV for holes and 0.1 for electrons, against a measured 1.2 and 2.8 (Supardan and colleagues, 2019)."], "quench_ps": 13.8, "partly_crystallised": false, "strongest_bragg_peak_of_the_cations": 0.37, "barriers_ev": {"electrons": 0.271, "holes": 1.713}, "r2scan_gap_at_one_k_point_ev": 1.881, "largest_force_left_ev_angstrom": 0.059, "structure_from_learned_potential": {"lattice_angstrom": [[9.567, 5.524, 0.0], [-9.567, 5.524, 0.0], [0.0, 0.0, 51.416]], "sites_fractional": [["Ga", 0.9961, 0.4974, 0.5466], ["Ga", 0.1663, 0.8338, 0.5458], ["Ga", 0.9991, 0.0003, 0.5463], ["Ga", 0.1668, 0.3352, 0.5458], ["Ga", 0.3342, 0.6681, 0.5452], ["Ga", 0.3338, 0.165, 0.5462], ["Ga", 0.5017, 0.5023, 0.5466], ["Ga", 0.6656, 0.8357, 0.5454], ["Ga", 0.4999, 0.0007, 0.5451], ["Ga", 0.6649, 0.332, 0.5452], ["Ga", 0.8299, 0.6674, 0.5462], ["Ga", 0.8333, 0.1692, 0.5451], ["N", 0.1639, 0.6649, 0.5341], ["N", 0.3325, 0.9984, 0.5327], ["N", 0.167, 0.1675, 0.5342], ["N", 0.3341, 0.5002, 0.5337], ["N", 0.4998, 0.8349, 0.5324], ["N", 0.4982, 0.3338, 0.5337], ["N", 0.666, 0.6692, 0.533], ["N", 0.834, 0.0022, 0.5331], ["N", 0.6665, 0.1662, 0.5325], ["N", 0.8313, 0.5011, 0.5338], ["N", 0.9989, 0.8332, 0.5334], ["N", 0.0005, 0.334, 0.5327], ["Ga", 0.1661, 0.6663, 0.4957], ["Ga", 0.3333, 0.9997, 0.4952], ["Ga", 0.1666, 0.1666, 0.4958], ["Ga", 0.3338, 0.4999, 0.4956], ["Ga", 0.5003, 0.8338, 0.495], ["Ga", 0.4996, 0.3334, 0.4956], ["Ga", 0.6666, 0.667, 0.4954], ["Ga", 0.8335, 0.0002, 0.4954], ["Ga", 0.6667, 0.1663, 0.495], ["Ga", 0.8333, 0.5004, 0.4956], ["Ga", 0.9997, 0.8333, 0.4956], ["Ga", 0.0001, 0.3334, 0.4952], ["N", 0.0, 0.5, 0.4827], ["N", 0.1667, 0.8333, 0.4827], ["N", 0.0, 0.0, 0.4827], ["N", 0.1667, 0.3333, 0.4827], ["N", 0.3333, 0.6667, 0.4827], ["N", 0.3333, 0.1667, 0.4827], ["N", 0.5, 0.5, 0.4827], ["N", 0.6667, 0.8333, 0.4827], ["N", 0.5, 0.0, 0.4827], ["N", 0.6667, 0.3333, 0.4827], ["N", 0.8333, 0.6667, 0.4827], ["N", 0.8333, 0.1667, 0.4827], ["Ga", 0.0, 0.5, 0.4447], ["Ga", 0.1667, 0.8333, 0.4447], ["Ga", 0.0, 0.0, 0.4447], ["Ga", 0.1667, 0.3333, 0.4447], ["Ga", 0.3333, 0.6667, 0.4447], ["Ga", 0.3333, 0.1667, 0.4447], ["Ga", 0.5, 0.5, 0.4447], ["Ga", 0.6667, 0.8333, 0.4447], ["Ga", 0.5, 0.0, 0.4447], ["Ga", 0.6667, 0.3333, 0.4447], ["Ga", 0.8333, 0.6667, 0.4447], ["Ga", 0.8333, 0.1667, 0.4447], ["N", 0.1667, 0.6667, 0.4322], ["N", 0.3333, 1.0, 0.4322], ["N", 0.1667, 0.1667, 0.4322], ["N", 0.3333, 0.5, 0.4322], ["N", 0.5, 0.8333, 0.4322], ["N", 0.5, 0.3333, 0.4322], ["N", 0.6667, 0.6667, 0.4322], ["N", 0.8333, 1.0, 0.4322], ["N", 0.6667, 0.1667, 0.4322], ["N", 0.8333, 0.5, 0.4322], ["N", 0.0, 0.8333, 0.4322], ["N", 1.0, 0.3333, 0.4322], ["Ga", 0.1667, 0.6667, 0.3942], ["Ga", 0.3333, 1.0, 0.3942], ["Ga", 0.1667, 0.1667, 0.3942], ["Ga", 0.3333, 0.5, 0.3942], ["Ga", 0.5, 0.8333, 0.3942], ["Ga", 0.5, 0.3333, 0.3942], ["Ga", 0.6667, 0.6667, 0.3942], ["Ga", 0.8333, 1.0, 0.3942], ["Ga", 0.6667, 0.1667, 0.3942], ["Ga", 0.8333, 0.5, 0.3942], ["Ga", 0.0, 0.8333, 0.3942], ["Ga", 1.0, 0.3333, 0.3942], ["N", 0.0, 0.5, 0.3817], ["N", 0.1667, 0.8333, 0.3817], ["N", 0.0, 0.0, 0.3817], ["N", 0.1667, 0.3333, 0.3817], ["N", 0.3333, 0.6667, 0.3817], ["N", 0.3333, 0.1667, 0.3817], ["N", 0.5, 0.5, 0.3817], ["N", 0.6667, 0.8333, 0.3817], ["N", 0.5, 0.0, 0.3817], ["N", 0.6667, 0.3333, 0.3817], ["N", 0.8333, 0.6667, 0.3817], ["N", 0.8333, 0.1667, 0.3817], ["Ga", 0.0, 0.5, 0.3436], ["Ga", 0.1667, 0.8333, 0.3436], ["Ga", 0.0, 0.0, 0.3436], ["Ga", 0.1667, 0.3333, 0.3436], ["Ga", 0.3333, 0.6667, 0.3436], ["Ga", 0.3333, 0.1667, 0.3436], ["Ga", 0.5, 0.5, 0.3436], ["Ga", 0.6667, 0.8333, 0.3436], ["Ga", 0.5, 0.0, 0.3436], ["Ga", 0.6667, 0.3333, 0.3436], ["Ga", 0.8333, 0.6667, 0.3436], ["Ga", 0.8333, 0.1667, 0.3436], ["N", 0.1667, 0.6667, 0.3312], ["N", 0.3333, 1.0, 0.3312], ["N", 0.1667, 0.1667, 0.3312], ["N", 0.3333, 0.5, 0.3312], ["N", 0.5, 0.8333, 0.3312], ["N", 0.5, 0.3333, 0.3312], ["N", 0.6667, 0.6667, 0.3312], ["N", 0.8333, 1.0, 0.3312], ["N", 0.6667, 0.1667, 0.3312], ["N", 0.8333, 0.5, 0.3312], ["N", 0.0, 0.8333, 0.3312], ["N", 1.0, 0.3333, 0.3312], ["H", 0.3333, 1.0, 0.3114], ["H", 0.1667, 0.1667, 0.3114], ["H", 0.3333, 0.5, 0.3114], ["H", 0.5, 0.8333, 0.3114], ["H", 0.6667, 0.6667, 0.3114], ["H", 0.6667, 0.1667, 0.3114], ["H", 0.8333, 0.5, 0.3114], ["H", 0.0, 0.8333, 0.3114], ["H", 1.0, 0.3333, 0.3114], ["Ga", 0.9978, 0.5005, 0.9995], ["Ga", 0.1664, 0.8306, 0.0], ["Ga", 0.9986, 0.0035, 0.0026], ["Ga", 0.1641, 0.3299, 0.0001], ["Ga", 0.3316, 0.6651, 0.0012], ["Ga", 0.3272, 0.1653, 0.0005], ["Ga", 0.4966, 0.498, 1.0], ["Ga", 0.6629, 0.833, 0.0004], ["Ga", 0.4967, 0.9979, 0.0012], ["Ga", 0.6598, 0.3302, 0.0009], ["Ga", 0.8308, 0.6686, 0.9996], ["Ga", 0.8309, 0.1671, 0.0001], ["N", 0.1645, 0.6639, 0.0132], ["N", 0.3312, 0.9997, 0.0122], ["N", 0.1641, 0.1667, 0.0141], ["N", 0.3294, 0.4977, 0.013], ["N", 0.4978, 0.8325, 0.013], ["N", 0.4946, 0.3305, 0.0127], ["N", 0.664, 0.6664, 0.0124], ["N", 0.8283, 0.0004, 0.0131], ["N", 0.6641, 0.1654, 0.0131], ["N", 0.8284, 0.4998, 0.0113], ["N", 0.9998, 0.8338, 0.0121], ["N", 0.9973, 0.3331, 0.0117], ["Ga", 0.1665, 0.6661, 0.0506], ["Ga", 0.333, 0.0, 0.0504], ["Ga", 0.1669, 0.1674, 0.0513], ["Ga", 0.3328, 0.4995, 0.0505], ["Ga", 0.4999, 0.8331, 0.0508], ["Ga", 0.4991, 0.333, 0.0505], ["Ga", 0.6663, 0.6665, 0.0503], ["Ga", 0.8322, 0.0002, 0.0508], ["Ga", 0.6667, 0.1664, 0.0507], ["Ga", 0.833, 0.5002, 0.05], ["Ga", 0.0003, 0.8331, 0.0504], ["Ga", 0.0, 0.3335, 0.0501], ["N", 0.0, 0.5, 0.063], ["N", 0.1667, 0.8333, 0.063], ["N", 0.0, 0.0, 0.063], ["N", 0.1667, 0.3333, 0.063], ["N", 0.3333, 0.6667, 0.063], ["N", 0.3333, 0.1667, 0.063], ["N", 0.5, 0.5, 0.063], ["N", 0.6667, 0.8333, 0.063], ["N", 0.5, 0.0, 0.063], ["N", 0.6667, 0.3333, 0.063], ["N", 0.8333, 0.6667, 0.063], ["N", 0.8333, 0.1667, 0.063], ["Ga", 0.0, 0.5, 0.101], ["Ga", 0.1667, 0.8333, 0.101], ["Ga", 0.0, 0.0, 0.101], ["Ga", 0.1667, 0.3333, 0.101], ["Ga", 0.3333, 0.6667, 0.101], ["Ga", 0.3333, 0.1667, 0.101], ["Ga", 0.5, 0.5, 0.101], ["Ga", 0.6667, 0.8333, 0.101], ["Ga", 0.5, 0.0, 0.101], ["Ga", 0.6667, 0.3333, 0.101], ["Ga", 0.8333, 0.6667, 0.101], ["Ga", 0.8333, 0.1667, 0.101], ["N", 0.1667, 0.6667, 0.1135], ["N", 0.3333, 1.0, 0.1135], ["N", 0.1667, 0.1667, 0.1135], ["N", 0.3333, 0.5, 0.1135], ["N", 0.5, 0.8333, 0.1135], ["N", 0.5, 0.3333, 0.1135], ["N", 0.6667, 0.6667, 0.1135], ["N", 0.8333, 1.0, 0.1135], ["N", 0.6667, 0.1667, 0.1135], ["N", 0.8333, 0.5, 0.1135], ["N", 0.0, 0.8333, 0.1135], ["N", 1.0, 0.3333, 0.1135], ["Ga", 0.1667, 0.6667, 0.1515], ["Ga", 0.3333, 1.0, 0.1515], ["Ga", 0.1667, 0.1667, 0.1515], ["Ga", 0.3333, 0.5, 0.1515], ["Ga", 0.5, 0.8333, 0.1515], ["Ga", 0.5, 0.3333, 0.1515], ["Ga", 0.6667, 0.6667, 0.1515], ["Ga", 0.8333, 1.0, 0.1515], ["Ga", 0.6667, 0.1667, 0.1515], ["Ga", 0.8333, 0.5, 0.1515], ["Ga", 0.0, 0.8333, 0.1515], ["Ga", 1.0, 0.3333, 0.1515], ["N", 0.0, 0.5, 0.164], ["N", 0.1667, 0.8333, 0.164], ["N", 0.0, 0.0, 0.164], ["N", 0.1667, 0.3333, 0.164], ["N", 0.3333, 0.6667, 0.164], ["N", 0.3333, 0.1667, 0.164], ["N", 0.5, 0.5, 0.164], ["N", 0.6667, 0.8333, 0.164], ["N", 0.5, 0.0, 0.164], ["N", 0.6667, 0.3333, 0.164], ["N", 0.8333, 0.6667, 0.164], ["N", 0.8333, 0.1667, 0.164], ["Ga", 0.0, 0.5, 0.2021], ["Ga", 0.1667, 0.8333, 0.2021], ["Ga", 0.0, 0.0, 0.2021], ["Ga", 0.1667, 0.3333, 0.2021], ["Ga", 0.3333, 0.6667, 0.2021], ["Ga", 0.3333, 0.1667, 0.2021], ["Ga", 0.5, 0.5, 0.2021], ["Ga", 0.6667, 0.8333, 0.2021], ["Ga", 0.5, 0.0, 0.2021], ["Ga", 0.6667, 0.3333, 0.2021], ["Ga", 0.8333, 0.6667, 0.2021], ["Ga", 0.8333, 0.1667, 0.2021], ["N", 0.1667, 0.6667, 0.2145], ["N", 0.3333, 1.0, 0.2145], ["N", 0.1667, 0.1667, 0.2145], ["N", 0.3333, 0.5, 0.2145], ["N", 0.5, 0.8333, 0.2145], ["N", 0.5, 0.3333, 0.2145], ["N", 0.6667, 0.6667, 0.2145], ["N", 0.8333, 1.0, 0.2145], ["N", 0.6667, 0.1667, 0.2145], ["N", 0.8333, 0.5, 0.2145], ["N", 0.0, 0.8333, 0.2145], ["N", 1.0, 0.3333, 0.2145], ["H", 0.3333, 1.0, 0.2343], ["H", 0.1667, 0.1667, 0.2343], ["H", 0.3333, 0.5, 0.2343], ["H", 0.5, 0.8333, 0.2343], ["H", 0.6667, 0.6667, 0.2343], ["H", 0.6667, 0.1667, 0.2343], ["H", 0.8333, 0.5, 0.2343], ["H", 0.0, 0.8333, 0.2343], ["H", 1.0, 0.3333, 0.2343], ["Nb", 0.4923, 0.7443, 0.8477], ["O", 0.5332, 0.5213, 0.5817], ["O", 0.9602, 0.1289, 0.9188], ["O", 0.9775, 0.9843, 0.5821], ["O", 0.0616, 0.9662, 0.8758], ["Nb", 0.5625, 0.9716, 0.7477], ["Nb", 0.7827, 0.3599, 0.8881], ["O", 0.3524, 0.668, 0.9651], ["O", 0.5583, 0.9752, 0.7827], ["O", 0.9671, 0.5591, 0.8579], ["O", 0.234, 0.3115, 0.9193], ["O", 0.74, 0.5251, 0.8258], ["Nb", 0.1326, 0.7145, 0.8461], ["O", 0.2688, 0.0875, 0.9153], ["O", 0.8931, 0.4182, 0.7358], ["O", 0.0466, 0.582, 0.811], ["Nb", 0.034, 0.514, 0.7087], ["O", 0.3052, 0.7053, 0.8441], ["O", 0.7795, 0.3557, 0.7906], ["O", 0.3559, 0.856, 0.6214], ["O", 0.861, 0.2186, 0.8828], ["O", 0.4389, 0.7865, 0.7326], ["O", 0.3629, 0.6947, 0.5801], ["O", 0.8321, 0.7101, 0.964], ["O", 0.8675, 0.0253, 0.8576], ["Nb", 0.0174, 0.3417, 0.6024], ["O", 0.6568, 0.008, 0.619], ["O", 0.4035, 0.9897, 0.7387], ["O", 0.6242, 0.2841, 0.9657], ["O", 0.9768, 0.6737, 0.6287], ["O", 0.0716, 0.475, 0.6318], ["Nb", 0.1547, 0.1395, 0.9409], ["Nb", 0.9997, 0.2218, 0.8491], ["Nb", 0.6559, 0.6363, 0.6076], ["O", 0.6753, 0.8499, 0.9638], ["Nb", 0.1425, 0.9171, 0.9009], ["O", 0.9378, 0.4387, 0.9089], ["Nb", 0.8416, 0.86, 0.947], ["O", 0.6923, 0.8826, 0.7569], ["O", 0.8102, 0.1862, 0.9636], ["Hf", 0.7796, 0.0035, 0.8942], ["O", 0.8572, 0.8948, 0.8062], ["Hf", 0.8317, 0.0037, 0.6053], ["O", 0.4764, 0.6646, 0.9221], ["O", 0.1989, 0.7697, 0.7686], ["Hf", 0.3369, 0.4865, 0.9432], ["O", 0.2067, 0.8273, 0.8757], ["O", 0.3282, 0.8084, 0.9243], ["Hf", 0.9781, 0.9352, 0.8376], ["Hf", 0.9922, 0.8277, 0.6046], ["Nb", 0.8509, 0.289, 0.7639], ["O", 0.2713, 0.1374, 0.9659], ["Nb", 0.6907, 0.5819, 0.8558], ["O", 0.1482, 0.7257, 0.7058], ["Nb", 0.3159, 0.0016, 0.6056], ["O", 0.821, 0.7611, 0.8576], ["O", 0.6804, 0.5288, 0.6291], ["O", 0.5199, 0.5865, 0.8535], ["O", 0.8266, 0.8335, 0.6219], ["Nb", 0.1282, 0.6612, 0.9409], ["O", 0.1723, 0.3171, 0.9646], ["Nb", 0.4832, 0.8164, 0.9374], ["O", 0.479, 0.4872, 0.9652], ["Nb", 0.8578, 0.4334, 0.8239], ["O", 0.1552, 0.346, 0.582], ["Nb", 0.6467, 0.1763, 0.6058], ["O", 0.0467, 0.723, 0.9171], ["O", 0.9662, 0.1799, 0.6231], ["O", 0.7397, 0.3172, 0.8512], ["O", 0.0964, 0.413, 0.6966], ["O", 0.1594, 0.8468, 0.5818], ["O", 0.7745, 0.8403, 0.9131], ["O", 0.6354, 0.992, 0.9218], ["O", 0.7058, 0.4871, 0.8849], ["O", 0.7965, 0.3201, 0.6264], ["O", 0.0367, 0.3788, 0.7739], ["O", 0.978, 0.461, 0.5815], ["O", 0.1786, 0.8043, 0.9653], ["O", 0.5929, 0.8309, 0.8193], ["O", 0.9193, 0.5054, 0.6773], ["O", 0.8387, 0.1744, 0.5818], ["O", 0.6549, 0.2945, 0.58], ["O", 0.3293, 0.132, 0.5811], ["Nb", 0.6528, 0.1592, 0.947], ["O", 0.7256, 0.1434, 0.7397], ["O", 0.1781, 0.5174, 0.9269], ["Nb", 0.4826, 0.8175, 0.6048], ["O", 0.0911, 0.1466, 0.8311], ["O", 0.8374, 0.1297, 0.7864], ["O", 0.6551, 0.2379, 0.9122], ["O", 0.5111, 0.9924, 0.9644], ["O", 0.5888, 0.8671, 0.8736], ["Hf", 0.0528, 0.3328, 0.9077], ["Nb", 0.9231, 0.5009, 0.6413], ["O", 0.5319, 0.7009, 0.6232], ["O", 0.8266, 0.6801, 0.5822], ["O", 0.166, 0.9734, 0.625], ["Nb", 0.7291, 0.939, 0.7901], ["O", 0.0909, 0.8391, 0.8301], ["O", 0.1749, 0.5773, 0.7404], ["O", 0.946, 0.3175, 0.8275], ["O", 0.0329, 0.9366, 0.9305], ["O", 0.3133, 0.6034, 0.7928], ["O", 0.1302, 0.3515, 0.8721], ["Nb", 0.1621, 0.5821, 0.7792], ["O", 0.979, 0.0292, 0.9672], ["Nb", 0.2693, 0.7892, 0.7343], ["O", 0.4991, 0.0007, 0.5814], ["O", 0.4892, 0.1428, 0.6236], ["O", 0.0027, 0.5257, 0.9642], ["O", 0.6641, 0.8522, 0.5812]]}, "structure_after_r2scan": {"lattice_angstrom": [[9.567, 5.524, 0.0], [-9.567, 5.524, 0.0], [0.0, 0.0, 51.416]], "sites_fractional": [["Ga", 0.9963, 0.4965, 0.5462], ["Ga", 0.1686, 0.834, 0.5454], ["Ga", 0.0009, 0.0011, 0.5459], ["Ga", 0.1669, 0.3361, 0.5468], ["Ga", 0.3362, 0.6678, 0.5451], ["Ga", 0.3355, 0.1647, 0.5461], ["Ga", 0.5051, 0.5027, 0.5468], ["Ga", 0.6671, 0.8352, 0.5452], ["Ga", 0.501, 0.9997, 0.5448], ["Ga", 0.6659, 0.3313, 0.5448], ["Ga", 0.8328, 0.6682, 0.5458], ["Ga", 0.8339, 0.169, 0.5449], ["N", 0.1657, 0.6644, 0.5341], ["N", 0.3343, 0.9986, 0.5325], ["N", 0.169, 0.1691, 0.5345], ["N", 0.3363, 0.4995, 0.5342], ["N", 0.5014, 0.8344, 0.5323], ["N", 0.4997, 0.334, 0.5337], ["N", 0.6681, 0.6692, 0.533], ["N", 0.8352, 0.0021, 0.5332], ["N", 0.6673, 0.1656, 0.5323], ["N", 0.8318, 0.501, 0.5336], ["N", 0.0012, 0.8342, 0.5333], ["N", 0.0011, 0.3334, 0.5327], ["Ga", 0.1664, 0.6663, 0.4957], ["Ga", 0.3336, 0.9998, 0.4951], ["Ga", 0.167, 0.1673, 0.496], ["Ga", 0.3339, 0.4996, 0.4958], ["Ga", 0.5005, 0.8338, 0.495], ["Ga", 0.4997, 0.3336, 0.4956], ["Ga", 0.6668, 0.667, 0.4953], ["Ga", 0.8336, 0.0003, 0.4954], ["Ga", 0.6668, 0.1662, 0.4949], ["Ga", 0.8333, 0.5004, 0.4955], ["Ga", 0.0, 0.8335, 0.4954], ["Ga", 0.0003, 0.3333, 0.4952], ["N", 0.0, 0.5, 0.4827], ["N", 0.1667, 0.8333, 0.4827], ["N", 0.0, 0.0, 0.4827], ["N", 0.1667, 0.3333, 0.4827], ["N", 0.3333, 0.6667, 0.4827], ["N", 0.3333, 0.1667, 0.4827], ["N", 0.5, 0.5, 0.4827], ["N", 0.6667, 0.8333, 0.4827], ["N", 0.5, 0.0, 0.4827], ["N", 0.6667, 0.3333, 0.4827], ["N", 0.8333, 0.6667, 0.4827], ["N", 0.8333, 0.1667, 0.4827], ["Ga", 0.0, 0.5, 0.4447], ["Ga", 0.1667, 0.8333, 0.4447], ["Ga", 0.0, 0.0, 0.4447], ["Ga", 0.1667, 0.3333, 0.4447], ["Ga", 0.3333, 0.6667, 0.4447], ["Ga", 0.3333, 0.1667, 0.4447], ["Ga", 0.5, 0.5, 0.4447], ["Ga", 0.6667, 0.8333, 0.4447], ["Ga", 0.5, 0.0, 0.4447], ["Ga", 0.6667, 0.3333, 0.4447], ["Ga", 0.8333, 0.6667, 0.4447], ["Ga", 0.8333, 0.1667, 0.4447], ["N", 0.1667, 0.6667, 0.4322], ["N", 0.3333, 1.0, 0.4322], ["N", 0.1667, 0.1667, 0.4322], ["N", 0.3333, 0.5, 0.4322], ["N", 0.5, 0.8333, 0.4322], ["N", 0.5, 0.3333, 0.4322], ["N", 0.6667, 0.6667, 0.4322], ["N", 0.8333, 1.0, 0.4322], ["N", 0.6667, 0.1667, 0.4322], ["N", 0.8333, 0.5, 0.4322], ["N", 0.0, 0.8333, 0.4322], ["N", 1.0, 0.3333, 0.4322], ["Ga", 0.1667, 0.6667, 0.3942], ["Ga", 0.3333, 1.0, 0.3942], ["Ga", 0.1667, 0.1667, 0.3942], ["Ga", 0.3333, 0.5, 0.3942], ["Ga", 0.5, 0.8333, 0.3942], ["Ga", 0.5, 0.3333, 0.3942], ["Ga", 0.6667, 0.6667, 0.3942], ["Ga", 0.8333, 1.0, 0.3942], ["Ga", 0.6667, 0.1667, 0.3942], ["Ga", 0.8333, 0.5, 0.3942], ["Ga", 0.0, 0.8333, 0.3942], ["Ga", 1.0, 0.3333, 0.3942], ["N", 0.0, 0.5, 0.3817], ["N", 0.1667, 0.8333, 0.3817], ["N", 0.0, 0.0, 0.3817], ["N", 0.1667, 0.3333, 0.3817], ["N", 0.3333, 0.6667, 0.3817], ["N", 0.3333, 0.1667, 0.3817], ["N", 0.5, 0.5, 0.3817], ["N", 0.6667, 0.8333, 0.3817], ["N", 0.5, 0.0, 0.3817], ["N", 0.6667, 0.3333, 0.3817], ["N", 0.8333, 0.6667, 0.3817], ["N", 0.8333, 0.1667, 0.3817], ["Ga", 0.0, 0.5, 0.3436], ["Ga", 0.1667, 0.8333, 0.3436], ["Ga", 0.0, 0.0, 0.3436], ["Ga", 0.1667, 0.3333, 0.3436], ["Ga", 0.3333, 0.6667, 0.3436], ["Ga", 0.3333, 0.1667, 0.3436], ["Ga", 0.5, 0.5, 0.3436], ["Ga", 0.6667, 0.8333, 0.3436], ["Ga", 0.5, 0.0, 0.3436], ["Ga", 0.6667, 0.3333, 0.3436], ["Ga", 0.8333, 0.6667, 0.3436], ["Ga", 0.8333, 0.1667, 0.3436], ["N", 0.1667, 0.6667, 0.3312], ["N", 0.3333, 1.0, 0.3312], ["N", 0.1667, 0.1667, 0.3312], ["N", 0.3333, 0.5, 0.3312], ["N", 0.5, 0.8333, 0.3312], ["N", 0.5, 0.3333, 0.3312], ["N", 0.6667, 0.6667, 0.3312], ["N", 0.8333, 1.0, 0.3312], ["N", 0.6667, 0.1667, 0.3312], ["N", 0.8333, 0.5, 0.3312], ["N", 0.0, 0.8333, 0.3312], ["N", 1.0, 0.3333, 0.3312], ["H", 0.3333, 1.0, 0.3114], ["H", 0.1667, 0.1667, 0.3114], ["H", 0.3333, 0.5, 0.3114], ["H", 0.5, 0.8333, 0.3114], ["H", 0.6667, 0.6667, 0.3114], ["H", 0.6667, 0.1667, 0.3114], ["H", 0.8333, 0.5, 0.3114], ["H", 0.0, 0.8333, 0.3114], ["H", 1.0, 0.3333, 0.3114], ["Ga", 0.0007, 0.5016, 0.9993], ["Ga", 0.169, 0.8317, 0.9999], ["Ga", 0.0008, 0.0044, 0.0023], ["Ga", 0.1663, 0.331, 0.9995], ["Ga", 0.3332, 0.6657, 0.0008], ["Ga", 0.3288, 0.1657, 0.0002], ["Ga", 0.4991, 0.4992, 0.9999], ["Ga", 0.666, 0.834, 0.0001], ["Ga", 0.4995, 0.9989, 0.0007], ["Ga", 0.6615, 0.3308, 0.0003], ["Ga", 0.8332, 0.6695, 0.9994], ["Ga", 0.8335, 0.1687, 0.9999], ["N", 0.1668, 0.6651, 0.0131], ["N", 0.3341, 0.0009, 0.0121], ["N", 0.166, 0.1678, 0.0138], ["N", 0.3315, 0.4988, 0.0127], ["N", 0.5001, 0.8332, 0.0125], ["N", 0.4966, 0.331, 0.0124], ["N", 0.6668, 0.6676, 0.0123], ["N", 0.8308, 0.0017, 0.0128], ["N", 0.6663, 0.1662, 0.0128], ["N", 0.8308, 0.5003, 0.011], ["N", 0.0021, 0.8348, 0.012], ["N", 0.9999, 0.3342, 0.0116], ["Ga", 0.1668, 0.6663, 0.0506], ["Ga", 0.3334, 0.0003, 0.0503], ["Ga", 0.167, 0.1676, 0.0511], ["Ga", 0.3328, 0.4996, 0.0504], ["Ga", 0.5001, 0.8332, 0.0506], ["Ga", 0.4993, 0.333, 0.0504], ["Ga", 0.6666, 0.6667, 0.0503], ["Ga", 0.8325, 0.0004, 0.0507], ["Ga", 0.6668, 0.1666, 0.0506], ["Ga", 0.8332, 0.5002, 0.0499], ["Ga", 0.0005, 0.8332, 0.0503], ["Ga", 0.0004, 0.3336, 0.05], ["N", 0.0, 0.5, 0.063], ["N", 0.1667, 0.8333, 0.063], ["N", 0.0, 0.0, 0.063], ["N", 0.1667, 0.3333, 0.063], ["N", 0.3333, 0.6667, 0.063], ["N", 0.3333, 0.1667, 0.063], ["N", 0.5, 0.5, 0.063], ["N", 0.6667, 0.8333, 0.063], ["N", 0.5, 0.0, 0.063], ["N", 0.6667, 0.3333, 0.063], ["N", 0.8333, 0.6667, 0.063], ["N", 0.8333, 0.1667, 0.063], ["Ga", 0.0, 0.5, 0.101], ["Ga", 0.1667, 0.8333, 0.101], ["Ga", 0.0, 0.0, 0.101], ["Ga", 0.1667, 0.3333, 0.101], ["Ga", 0.3333, 0.6667, 0.101], ["Ga", 0.3333, 0.1667, 0.101], ["Ga", 0.5, 0.5, 0.101], ["Ga", 0.6667, 0.8333, 0.101], ["Ga", 0.5, 0.0, 0.101], ["Ga", 0.6667, 0.3333, 0.101], ["Ga", 0.8333, 0.6667, 0.101], ["Ga", 0.8333, 0.1667, 0.101], ["N", 0.1667, 0.6667, 0.1135], ["N", 0.3333, 1.0, 0.1135], ["N", 0.1667, 0.1667, 0.1135], ["N", 0.3333, 0.5, 0.1135], ["N", 0.5, 0.8333, 0.1135], ["N", 0.5, 0.3333, 0.1135], ["N", 0.6667, 0.6667, 0.1135], ["N", 0.8333, 1.0, 0.1135], ["N", 0.6667, 0.1667, 0.1135], ["N", 0.8333, 0.5, 0.1135], ["N", 0.0, 0.8333, 0.1135], ["N", 1.0, 0.3333, 0.1135], ["Ga", 0.1667, 0.6667, 0.1515], ["Ga", 0.3333, 1.0, 0.1515], ["Ga", 0.1667, 0.1667, 0.1515], ["Ga", 0.3333, 0.5, 0.1515], ["Ga", 0.5, 0.8333, 0.1515], ["Ga", 0.5, 0.3333, 0.1515], ["Ga", 0.6667, 0.6667, 0.1515], ["Ga", 0.8333, 1.0, 0.1515], ["Ga", 0.6667, 0.1667, 0.1515], ["Ga", 0.8333, 0.5, 0.1515], ["Ga", 0.0, 0.8333, 0.1515], ["Ga", 1.0, 0.3333, 0.1515], ["N", 0.0, 0.5, 0.164], ["N", 0.1667, 0.8333, 0.164], ["N", 0.0, 0.0, 0.164], ["N", 0.1667, 0.3333, 0.164], ["N", 0.3333, 0.6667, 0.164], ["N", 0.3333, 0.1667, 0.164], ["N", 0.5, 0.5, 0.164], ["N", 0.6667, 0.8333, 0.164], ["N", 0.5, 0.0, 0.164], ["N", 0.6667, 0.3333, 0.164], ["N", 0.8333, 0.6667, 0.164], ["N", 0.8333, 0.1667, 0.164], ["Ga", 0.0, 0.5, 0.2021], ["Ga", 0.1667, 0.8333, 0.2021], ["Ga", 0.0, 0.0, 0.2021], ["Ga", 0.1667, 0.3333, 0.2021], ["Ga", 0.3333, 0.6667, 0.2021], ["Ga", 0.3333, 0.1667, 0.2021], ["Ga", 0.5, 0.5, 0.2021], ["Ga", 0.6667, 0.8333, 0.2021], ["Ga", 0.5, 0.0, 0.2021], ["Ga", 0.6667, 0.3333, 0.2021], ["Ga", 0.8333, 0.6667, 0.2021], ["Ga", 0.8333, 0.1667, 0.2021], ["N", 0.1667, 0.6667, 0.2145], ["N", 0.3333, 1.0, 0.2145], ["N", 0.1667, 0.1667, 0.2145], ["N", 0.3333, 0.5, 0.2145], ["N", 0.5, 0.8333, 0.2145], ["N", 0.5, 0.3333, 0.2145], ["N", 0.6667, 0.6667, 0.2145], ["N", 0.8333, 1.0, 0.2145], ["N", 0.6667, 0.1667, 0.2145], ["N", 0.8333, 0.5, 0.2145], ["N", 0.0, 0.8333, 0.2145], ["N", 1.0, 0.3333, 0.2145], ["H", 0.3333, 1.0, 0.2343], ["H", 0.1667, 0.1667, 0.2343], ["H", 0.3333, 0.5, 0.2343], ["H", 0.5, 0.8333, 0.2343], ["H", 0.6667, 0.6667, 0.2343], ["H", 0.6667, 0.1667, 0.2343], ["H", 0.8333, 0.5, 0.2343], ["H", 0.0, 0.8333, 0.2343], ["H", 1.0, 0.3333, 0.2343], ["Nb", 0.5066, 0.7464, 0.8465], ["O", 0.5516, 0.5241, 0.5819], ["O", 0.9739, 0.1309, 0.9184], ["O", 0.9843, 0.9901, 0.5819], ["O", 0.0736, 0.9559, 0.8753], ["Nb", 0.5779, 0.9562, 0.7448], ["Nb", 0.7912, 0.3556, 0.8862], ["O", 0.3502, 0.6676, 0.9645], ["O", 0.5677, 0.9629, 0.7794], ["O", 0.98, 0.556, 0.8555], ["O", 0.2457, 0.3137, 0.9188], ["O", 0.751, 0.5177, 0.8241], ["Nb", 0.1461, 0.7124, 0.8449], ["O", 0.276, 0.0877, 0.9146], ["O", 0.8978, 0.4112, 0.7335], ["O", 0.0563, 0.5754, 0.8083], ["Nb", 0.0325, 0.517, 0.705], ["O", 0.3205, 0.7067, 0.8414], ["O", 0.7913, 0.348, 0.7889], ["O", 0.362, 0.8502, 0.6207], ["O", 0.8725, 0.2138, 0.8816], ["O", 0.4487, 0.7694, 0.7305], ["O", 0.3725, 0.6912, 0.58], ["O", 0.838, 0.7083, 0.9635], ["O", 0.8812, 0.02, 0.8574], ["Nb", 0.0101, 0.3479, 0.6035], ["O", 0.659, 0.0002, 0.6189], ["O", 0.4218, 0.9782, 0.7347], ["O", 0.6313, 0.2861, 0.965], ["O", 0.9977, 0.6922, 0.6292], ["O", 0.0535, 0.4812, 0.6312], ["Nb", 0.1616, 0.1386, 0.9398], ["Nb", 0.011, 0.218, 0.8487], ["Nb", 0.6736, 0.6375, 0.6076], ["O", 0.6815, 0.8486, 0.9635], ["Nb", 0.1542, 0.9117, 0.901], ["O", 0.9484, 0.4374, 0.9061], ["Nb", 0.8494, 0.8594, 0.9468], ["O", 0.71, 0.8747, 0.7551], ["O", 0.8169, 0.1869, 0.9633], ["Hf", 0.7878, 0.0015, 0.8934], ["O", 0.8729, 0.8917, 0.8051], ["Hf", 0.8379, 0.0056, 0.6053], ["O", 0.4838, 0.6676, 0.9223], ["O", 0.2166, 0.7655, 0.766], ["Hf", 0.3434, 0.4876, 0.9429], ["O", 0.2141, 0.8187, 0.8749], ["O", 0.3394, 0.816, 0.9238], ["Hf", 0.9913, 0.9319, 0.8366], ["Hf", 0.0078, 0.8388, 0.6043], ["Nb", 0.8602, 0.2835, 0.7608], ["O", 0.277, 0.1398, 0.9654], ["Nb", 0.7001, 0.5776, 0.8534], ["O", 0.1596, 0.7246, 0.7029], ["Nb", 0.3282, 0.0029, 0.6054], ["O", 0.8323, 0.7559, 0.8557], ["O", 0.7226, 0.5315, 0.6282], ["O", 0.5318, 0.5878, 0.8512], ["O", 0.8342, 0.8337, 0.6215], ["Nb", 0.1434, 0.6637, 0.9415], ["O", 0.177, 0.3203, 0.9639], ["Nb", 0.493, 0.821, 0.9374], ["O", 0.4856, 0.4912, 0.9651], ["Nb", 0.8721, 0.4282, 0.8215], ["O", 0.1486, 0.3534, 0.5824], ["Nb", 0.6548, 0.1736, 0.6047], ["O", 0.058, 0.7191, 0.9172], ["O", 0.9667, 0.1825, 0.623], ["O", 0.7543, 0.3115, 0.8496], ["O", 0.0964, 0.4223, 0.6909], ["O", 0.1664, 0.8475, 0.5814], ["O", 0.7845, 0.8417, 0.9127], ["O", 0.6449, 0.9926, 0.9216], ["O", 0.7145, 0.4814, 0.8822], ["O", 0.7985, 0.317, 0.6247], ["O", 0.0449, 0.3692, 0.7703], ["O", 0.9682, 0.4597, 0.5809], ["O", 0.1873, 0.8086, 0.9653], ["O", 0.6076, 0.8324, 0.8182], ["O", 0.9093, 0.5118, 0.676], ["O", 0.8321, 0.1695, 0.5817], ["O", 0.6522, 0.2887, 0.5794], ["O", 0.3397, 0.1319, 0.5808], ["Nb", 0.6609, 0.1618, 0.9464], ["O", 0.7415, 0.1316, 0.7375], ["O", 0.1879, 0.5202, 0.9256], ["Nb", 0.4902, 0.8119, 0.605], ["O", 0.1043, 0.1437, 0.831], ["O", 0.847, 0.1221, 0.7848], ["O", 0.6661, 0.2357, 0.9112], ["O", 0.5194, 0.9942, 0.9641], ["O", 0.6011, 0.8696, 0.8727], ["Hf", 0.064, 0.3338, 0.9067], ["Nb", 0.9009, 0.512, 0.6397], ["O", 0.5446, 0.6927, 0.6227], ["O", 0.8377, 0.687, 0.5819], ["O", 0.1786, 0.9812, 0.6243], ["Nb", 0.7446, 0.9341, 0.7884], ["O", 0.1039, 0.8361, 0.8288], ["O", 0.1778, 0.5697, 0.7372], ["O", 0.9603, 0.3122, 0.8259], ["O", 0.0405, 0.935, 0.9296], ["O", 0.3223, 0.592, 0.7884], ["O", 0.1416, 0.3509, 0.8713], ["Nb", 0.1707, 0.5748, 0.7762], ["O", 0.9842, 0.0268, 0.9666], ["Nb", 0.2828, 0.7806, 0.7313], ["O", 0.5023, 0.9945, 0.5811], ["O", 0.4969, 0.1375, 0.6236], ["O", 0.0147, 0.5257, 0.9639], ["O", 0.6701, 0.8475, 0.5811]]}, "definitions": "The barrier for holes is the channel's valence edge less the insulator's, and that for electrons is the insulator's conduction edge less the channel's. By our own rule, the glass's valence edge passes over one filled level for every 20 anions, which in oxides usually puts it 0.2 to 0.7 eV under the highest, and with nitrogen can put it further. Its conduction edge passes over up to as many empty levels that are spread over fewer than ten atoms.", "run_times": ["r²SCAN and HSE06 on the channel's crystal (4 atoms): 11 s on 16 vCPUs (Intel Xeon).", "melt, quench and vibrations of the glass with PET-MAD, 6 runs (102 atoms): 2,470 to 2,648 s each on 4 vCPUs (AMD EPYC).", "r²SCAN relaxation of the glass in the DFT code, 6 runs (102 atoms): 309 to 752 s each on 16 vCPUs (AMD EPYC, Intel Xeon).", "levels of the glass in the DFT code, once with HSE06 and twice with dielectric-dependent PBE0, 6 runs (102 atoms): 361 to 757 s each on 16 vCPUs (AMD EPYC, Intel Xeon).", "melt and quench of the insulator on the channel with PET-MAD, 10 runs (279 atoms): 1,127 to 3,699 s each on 16 vCPUs (AMD EPYC).", "r²SCAN relaxation of the stack in the DFT code, 10 runs (369 atoms): 445 to 781 s each on 16 vCPUs (AMD EPYC, Intel Xeon)."]}